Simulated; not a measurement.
{"formula": "Sr2CaSbO6", "space_group": "P2_1/c", "property": "magnetic moments under pressure", "method": {"name": "r²SCAN, from cells of slightly less and more volume with the shape and atoms relaxed, at 0 K", "program": "dft", "known_error": "In our tests of r²SCAN on three strongly magnetic metals, the net moment's fall with pressure was within 12% of the measured one in two of them, but three times too small in YFe₂, and in 29 crystals whose d ln m/d ln V was 1 or more, another meta-GGA found no magnetic order in half, and typically differed by a factor of two in the rest."}, "notes": ["The values leave out spin–orbit coupling.", "The remaining notes are on the crystal's structure and ground state.", "r²SCAN can give a metal moments that are too large, or that the real one lacks, and can choose the wrong order."], "caution": "The crystal's structure or ground state is in some doubt; see the notes after the results.", "structure": {"cell": {"a": 5.819, "b": 5.956, "c": 10.132, "beta": 125.3}, "sites": [["Sr", "4e", 0.2603, 0.0445, 0.7474], ["Ca", "2a", 0, 0, 0], ["Sb", "2d", 0.5, 0, 0.5], ["O", "4e", 0.1824, 0.0303, 0.2693], ["O", "4e", 0.2696, 0.6934, 0.0407], ["O", "4e", 0.3607, 0.2321, 0.0503]], "relaxed_in": "r²SCAN", "starting_structure": "a calculated one from the Materials Project"}, "values": {"log_moment_slope_with_log_volume": 0.17, "hydrostatic_bulk_modulus_GPa": 114}, "ground_state": {"method": "r²SCAN", "program": "dft", "energy_above_hull_meV_per_atom": 45, "magnetic_order": "ferromagnetic"}, "notes_on_the_results": {"notes": ["With 2% less and more volume (steps of 0.02 in ln V), and the shape and atoms relaxed, in the same magnetic order, the pressure changes by +2.38 and −2.17 GPa, which is a bulk modulus of 114 GPa. Each 1% of volume changes a by 0.30%, b by 0.36% and c by 0.32%, and the angles too.", "The integral of the spin density's size, which is 0.11 μB per atom, changes by −0.34% when squeezed and by +0.35% when stretched, so d ln m/d ln V is 0.17. The net moment doesn't change.", "The remaining notes are on the crystal's structure and ground state.", "The crystal's carriers and moments are those of holes in its anions' p bands. A functional without exact exchange spreads such holes too far, and so can a hybrid on the same symmetric structure. A real crystal would probably trap them, on single anions or in bonds between two, and not be a magnetic metal."]}, "run_times": {"this_property": ["r²SCAN relaxation in a fixed cell, 9 runs (20 atoms, 300 k-points, spin-polarised): from 31 s (1 step) to 2.6 min (3 steps) on 16 vCPUs, summing to 9.9 min."]}}